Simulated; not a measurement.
{"material": "amorphous Ni₅₉Nb₂₈Si₁₃", "family": "amorphous metals", "design": {"base": "Ni", "second": "Si", "second_percent": 13, "third": "Nb", "third_percent": 28, "fourth": null, "fourth_percent": 0}, "nominal_atomic_percent": {"Nb": 28.0, "Ni": 59.0, "Si": 13.0}, "method": "One cell of this glass, which learned potentials quenched from the melt and DFT then relaxed. One cell's values scatter about the glass's. So fast a quench leaves more disorder than a real glass has, and the composition may really crystallise or unmix. VASP then calculated the cells in r²SCAN at one k-point, without spin. A cell counts as relaxed if no force is over 0.15 eV/Å. For the moduli, our DFT code relaxed the atoms of this cell further, to a tolerance of 0.01 eV/Å, in r²SCAN at one k-point, at VASP's volume and with spin treated as in VASP. Atoms moved by up to 0.57 Å, so the moduli are of a slightly different structure from the other values'. Our DFT code then relaxed the atoms again under each of six strains, at ±1%. A cell gives no moduli if an atom then moves by over 0.15 Å. One k-point is coarse for a metal, so a finer mesh could move the moduli either way. The moduli are Voigt's averages, an upper bound. Neighbours are counted within the mean of their solid-angle shells, and their means are over the atoms. The mean bond length averages each kind of bond's median. The formation energy is from the elements' crystals and molecules, whose runs had their own cutoff and k-meshes, with no correction.", "check_against_measurements": {"summary": "Against measurements on amorphous metals, this method's mean error, and its root-mean-square error in a change, were: density 3% high and 9% (31 cases); Young's modulus 9% low and 17% (58 cases, and 2 with no value). Over amorphous materials of all sorts, they were 1% high and 2% for 50 bond lengths, and 1% high and 13% for 53 coordination numbers. No formation energy or thermal conductivity was compared. Magnetisations were compared almost only for alloys rich in Fe, Co and Ni. The spins start parallel, so a dilute alloy can keep a moment here and really be no ferromagnet, as Co₄₅Y₅₅ did, with 0.12 T. Moduli for which DFT relaxed the atoms under strain, as here, weren't compared with measurements. In those that were, a learned potential proposed how the atoms shift, which relaxes them less fully, and so gives stiffer values. So this record's method is probably further below measured moduli, on average, than that comparison shows.", "properties": {"density": {"bar": "missed, with an error in a change of 9%, against a bar of 5.5% and 80% for predicting no change", "least_change_taken_as_resolved": "10%"}, "Young's modulus": {"bar": "unchecked", "least_change_taken_as_resolved": "22%"}}}, "atoms_in_the_cell": {"Nb": 28, "Ni": 59, "Si": 13}, "density_g_per_cm3": 8.365, "youngs_modulus_gpa": 131.055, "mean_coordination": 12.12, "mean_bond_length_angstrom": 2.609, "formation_energy_ev_per_atom": -0.265, "bulk_modulus_gpa": 211.24, "shear_modulus_gpa": 46.919, "failures": [], "structure_from_the_learned_potential": {"cubic_cell_side_angstrom": 10.844, "positions_angstrom": {"Nb": [[0.949, 2.097, 2.632], [7.202, 8.284, 3.085], [7.587, 6.138, 7.024], [5.072, 9.793, 5.294], [7.783, 2.325, 4.323], [8.401, 10.6, 6.598], [5.31, 0.708, 8.24], [3.233, 8.837, 1.176], [9.095, 3.902, 8.472], [0.841, 0.208, 10.639], [1.023, 8.168, 7.398], [1.897, 4.721, 0.963], [10.243, 7.855, 10.176], [3.848, 6.931, 10.145], [5.505, 9.657, 10.394], [8.542, 4.144, 0.66], [6.589, 3.621, 9.53], [10.5, 6.514, 2.727], [7.783, 0.036, 1.77], [4.325, 2.937, 5.092], [1.203, 1.755, 5.694], [10.404, 1.443, 8.547], [4.538, 1.051, 1.308], [3.248, 7.41, 5.313], [1.738, 4.673, 4.345], [3.694, 9.215, 7.99], [4.675, 4.067, 0.613], [9.676, 9.249, 4.091]], "Ni": [[8.75, 4.282, 5.838], [8.33, 6.135, 9.64], [0.8, 7.727, 4.763], [8.689, 1.842, 10.445], [3.543, 0.887, 6.45], [2.251, 6.853, 2.978], [9.35, 8.636, 1.652], [10.368, 3.323, 4.348], [0.221, 3.868, 6.829], [9.273, 2.173, 2.182], [1.493, 5.838, 6.595], [5.334, 5.47, 8.548], [1.403, 7.131, 0.655], [9.522, 2.057, 6.328], [4.619, 3.078, 7.651], [6.408, 5.815, 2.552], [1.646, 10.704, 8.016], [8.276, 6.473, 4.502], [9.742, 0.846, 4.26], [7.321, 8.439, 5.726], [5.313, 9.874, 2.587], [0.851, 8.792, 2.334], [9.437, 10.294, 10.732], [5.746, 7.853, 1.137], [7.747, 8.48, 10.707], [6.546, 4.612, 4.815], [4.009, 6.2, 1.561], [3.238, 0.042, 10.058], [2.996, 9.334, 3.616], [10.637, 4.209, 2.1], [6.135, 1.271, 5.982], [6.271, 5.851, 0.07], [4.553, 5.186, 6.244], [7.322, 10.556, 4.306], [9.66, 8.061, 6.306], [7.718, 1.757, 8.014], [3.202, 4.357, 9.294], [5.289, 7.436, 7.018], [10.834, 10.405, 6.184], [0.023, 2.805, 0.061], [1.805, 8.819, 9.755], [10.237, 9.794, 8.457], [5.573, 1.221, 3.553], [10.394, 0.003, 2.029], [1.052, 10.637, 3.972], [3.358, 3.008, 2.706], [10.143, 6.189, 7.982], [1.494, 6.29, 9.225], [2.237, 0.128, 1.846], [7.77, 10.482, 9.133], [8.415, 4.473, 3.138], [4.191, 5.247, 3.779], [6.914, 2.43, 1.494], [4.678, 7.682, 3.268], [4.382, 2.197, 9.899], [10.517, 5.368, 10.638], [8.385, 8.226, 8.29], [2.437, 2.297, 0.393], [2.259, 2.131, 8.562]], "Si": [[6.593, 1.155, 10.454], [5.727, 3.566, 2.955], [10.298, 5.938, 5.53], [6.375, 9.305, 7.682], [2.287, 9.882, 5.795], [6.374, 7.365, 9.208], [5.867, 6.748, 4.91], [3.234, 0.804, 3.932], [8.205, 6.656, 1.188], [2.579, 3.79, 6.889], [6.709, 3.482, 6.801], [0.921, 3.997, 9.138], [3.292, 6.444, 7.752]]}}, "structure_relaxed_by_dft": {"cubic_cell_side_angstrom": 10.847, "positions_angstrom": {"Nb": [[0.946, 2.1, 2.649], [7.122, 8.268, 3.115], [7.617, 6.097, 7.07], [5.049, 9.829, 5.318], [7.8, 2.33, 4.259], [8.412, 10.615, 6.586], [5.289, 0.693, 8.261], [3.208, 8.835, 1.22], [9.106, 3.882, 8.424], [0.762, 0.253, 10.607], [1.016, 8.153, 7.418], [1.93, 4.644, 0.895], [10.289, 7.841, 10.253], [3.886, 6.901, 10.175], [5.517, 9.645, 10.427], [8.628, 4.11, 0.541], [6.595, 3.621, 9.508], [10.478, 6.48, 2.815], [7.821, 0.063, 1.832], [4.345, 2.928, 5.101], [1.132, 1.724, 5.682], [10.443, 1.46, 8.444], [4.582, 1.02, 1.267], [3.23, 7.456, 5.351], [1.813, 4.682, 4.394], [3.678, 9.276, 7.997], [4.709, 4.145, 0.638], [9.612, 9.265, 4.086]], "Ni": [[8.76, 4.321, 5.75], [8.407, 6.136, 9.633], [0.76, 7.875, 4.8], [8.754, 1.797, 10.381], [3.496, 0.975, 6.51], [2.169, 6.893, 3.096], [9.281, 8.582, 1.699], [10.356, 3.412, 4.263], [0.202, 3.872, 6.725], [9.319, 2.167, 2.112], [1.595, 5.728, 6.692], [5.309, 5.457, 8.562], [1.467, 7.083, 0.691], [9.47, 2.122, 6.273], [4.672, 3.1, 7.668], [6.335, 5.807, 2.515], [1.613, 10.692, 8.031], [8.288, 6.492, 4.53], [9.751, 0.856, 4.251], [7.299, 8.443, 5.725], [5.323, 9.864, 2.568], [0.813, 8.773, 2.315], [9.402, 10.224, 10.774], [5.647, 7.796, 1.122], [7.702, 8.409, 10.751], [6.528, 4.624, 4.832], [3.823, 6.224, 1.625], [3.214, 0.042, 10.123], [3.011, 9.386, 3.599], [10.651, 4.212, 2.026], [6.124, 1.326, 5.983], [6.368, 5.84, 0.025], [4.465, 5.214, 6.258], [7.288, 10.587, 4.315], [9.622, 8.028, 6.311], [7.726, 1.75, 7.994], [3.215, 4.346, 9.302], [5.321, 7.462, 7.067], [10.835, 10.307, 6.167], [0.092, 2.831, 10.786], [1.816, 8.832, 9.788], [10.209, 9.798, 8.464], [5.539, 1.249, 3.526], [10.416, 10.81, 2.023], [1.05, 10.609, 3.966], [3.4, 2.946, 2.721], [10.214, 6.18, 8.001], [1.564, 6.32, 9.233], [2.24, 0.151, 1.806], [7.76, 10.479, 9.17], [8.351, 4.534, 3.024], [4.205, 5.233, 3.763], [6.958, 2.479, 1.473], [4.645, 7.67, 3.294], [4.432, 2.218, 9.951], [10.587, 5.358, 10.569], [8.368, 8.233, 8.307], [2.47, 2.266, 0.412], [2.25, 2.114, 8.681]], "Si": [[6.628, 1.157, 10.466], [5.747, 3.572, 2.957], [10.395, 5.969, 5.575], [6.373, 9.339, 7.674], [2.308, 9.914, 5.824], [6.399, 7.347, 9.2], [5.835, 6.737, 4.966], [3.205, 0.827, 3.946], [8.191, 6.591, 1.257], [2.582, 3.634, 6.909], [6.756, 3.489, 6.791], [0.927, 4.083, 8.999], [3.322, 6.542, 7.773]]}}, "run_times": ["tight r²SCAN relaxation in our DFT code, 6 runs (100 atoms): 32 to 68 s each on 16 vCPUs (AMD EPYC, Intel Xeon).", "r²SCAN relaxations in our DFT code at a strain of each sign, 21 runs (100 atoms): 54 to 178 s each on 16 vCPUs (AMD EPYC, Intel Xeon)."]}